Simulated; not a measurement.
{"formula": "Ba2ZnSi2O7", "space_group": "C2/c", "property": "point defect", "of": {"defect": "Zn on Ba's site"}, "method": {"name": "HSE06 supercell at one k-point, with the atoms held where r²SCAN left them after a search in PBEsol, and corrected for its size", "program": "VASP 6.6.1, with our DFT code for the band gap and the permittivities, and pydefect 0.10.1 for the correction", "known_error": "This sort of defect wasn't checked systematically, but donors' levels deeper than 0.1 eV were 0.3 eV from measured ones on average, and anion vacancies' 0.5 eV; it binds localised holes less deeply than our study in r²SCAN, by up to 2 eV in the widest gaps."}, "notes": ["Charges from +2 to −2 were calculated, in a supercell of 72 atoms whose images lie 9.6 Å apart. There, at one mean-value k-point, away from Γ, VASP relaxed 18 defect structures with PBEsol, and then, with r²SCAN, the best at each charge that the defect held. A relaxation stops, often at its first step in the second functional, once it is predicted to gain under 4 meV more in the first or 8 meV in the second, and that gain is counted. One that runs out of steps may have up to 50 meV left. The size correction (after Kumagai and Oba) uses a static permittivity of 7.6 to 9.8 by axis.", "An electron that might trap itself beside it wasn't sought.", "The remaining notes are on the crystal's structure and ground state.", "The gap in r²SCAN is typically 20 to 30% too narrow, by our tests."], "caution": "Some of these results are doubtful; see the notes after them.", "values": {"stable_charges": null, "transition_levels": null}, "structure": {"cell": {"a": 8.44, "b": 10.74, "c": 8.448, "beta": 111.07}, "sites": [["Ba", "8f", 0.2263, 0.0424, 0.4738], ["Zn", "4e", 0, 0.7416, 0.25], ["Si", "8f", 0.1141, 0.2816, 0.1371], ["O", "4e", 0, 0.3333, 0.25], ["O", "8f", 0.0286, 0.3525, 0.9555], ["O", "8f", 0.1093, 0.1323, 0.1322], ["O", "8f", 0.199, 0.1573, 0.7649]], "relaxed_in": "r²SCAN", "starting_structure": "a measured one from the Crystallography Open Database"}, "ground_state": {"method": "r²SCAN", "program": "our DFT code", "energy_above_hull_meV_per_atom": 0, "magnetic_order": "none"}, "notes_on_the_results": {"notes": ["VASP then ran HSE06 on four of the defect's structures and on the perfect cell, with the atoms held. Those are the states that were stable in r²SCAN or might become so, and the hybrid hasn't tested any other charge. The valence-band top is the perfect cell's highest level, moved by r²SCAN's step from its k-point to the true top, and the gap of 5.9 eV is HSE06's by our DFT code.", "Its levels in HSE06 aren't settled, since the study in r²SCAN, with self-interaction taken out, traps a hole on it, and the hybrid binds it less than that study does, and by under 0.6 eV if at all, on a structure from that study.", "Counting from the valence-band top, the study from r²SCAN's energies, in the same gap, has (+1/0) at 1.11 eV; (0/−1) at 4.43 eV; (−1/−2) at 4.74 eV. That study's energy at a charge of +1 isn't plain r²SCAN's, whose self-interaction tends to spread a carrier. The trapped hole's energy is taken from its orbital, as calculated in the same structure without that carrier.", "These further numbers aren't settled. By HSE06's own states, at +1, 0, −1 and −2, (+1/0) lies 0.40 eV above the valence-band top, (0/−1) lies 1.42 eV below the conduction-band bottom and (−1/−2) lies 1.24 eV below the conduction-band bottom."]}, "run_times": {"this_property": ["Our DFT code, r²SCAN single point (24 atoms, 30 k-points): 13 s on 4 vCPUs (AMD EPYC).", "Our DFT code, HSE06 single point with band energies (24 atoms, 18 k-points, bands at 1 k-point): 77 s on 16 vCPUs (AMD EPYC).", "Our DFT code, r²SCAN single point with band energies (24 atoms, 63 k-points, bands at 4 k-points): 9 s on 16 vCPUs (AMD EPYC).", "Our DFT code, r²SCAN DFPT Γ-point phonons, permittivity and Born charges with their ground state (24 atoms, 30 k-points, further k-points of its own for the field's response): 55 s on 16 vCPUs (Intel Xeon).", "pydefect, finite-size charge corrections, 29 runs: 2 to 6 s each on 4 vCPUs (AMD EPYC), summing to 92 s.", "Its runs, timed or not, include those on the perfect crystal, and the semilocal search for the defect's structures."]}}